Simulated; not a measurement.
{"formula": "CaAg2ZrF8", "space_group": "I-4", "property": "second-order optical susceptibility", "method": {"name": "r²SCAN perturbation theory to third order, for the electrons at low frequency with the ions held", "program": "The DFT code, with our own scripts for the figures over directions", "known_error": "In our tests on 17 crystals with gaps over 1.5 eV in r²SCAN, a main entry was typically 15% from the one measured with infrared light and at worst 3 times it, in NaNO₂, and small entries were far rougher."}, "notes": ["The response has local fields but no excitons, and keeps r²SCAN's own gap, which is about 2.9 eV on its k-mesh, though a mesh can miss the band edges.", "d is half of χ⁽²⁾, in Voigt's notation with x, y and z along a, b and c. Symmetry, and Kleinman's at low frequency, gives the entries that aren't listed, and all change sign in the inverted crystal.", "A powder's d is Kurtz and Perry's root mean square over orientations, which ignores phase matching. The largest d is a size, without its sign.", "Miller's ratio is the powder's d over the cube of the mean linear susceptibility.", "The remaining notes are on the crystal's structure and ground state.", "r²SCAN puts Cu's and Ag's filled d levels too high, so such a compound's gap is typically 1 to 2 eV too narrow, and can close."], "caution": "The crystal's structure or ground state is in some doubt; see the notes after the results.", "structure": {"cell": {"a": 5.786, "c": 10.051}, "sites": [["Ag", "2a", 0, 0, 0], ["Ag", "2c", 0, 0.5, 0.25], ["Ca", "2b", 0, 0, 0.5], ["Zr", "2d", 0, 0.5, 0.75], ["F", "8g", 0.1566, 0.3341, 0.9172], ["F", "8g", 0.1869, 0.2121, 0.679]], "relaxed_in": "r²SCAN", "starting_structure": "a calculated one, made by putting other elements into a structure from the Materials Project or the Crystallography Open Database and relaxing it with the learned potential PET-OMat"}, "values": {"powder_d_pm_per_V": 0.47, "largest_d_with_pump_and_harmonic_polarised_alike_pm_per_V": 0.65, "light_polarised_for_that_d": "at θ = 55° from z and φ = 2° from x", "d_pm_per_V": {"d31": -0.56, "d14": -0.04}, "refractive_indices_for_light_polarised": {"across c": 1.637, "along c": 1.614}, "miller_ratio_pm_per_V": 0.105}, "ground_state": {"method": "r²SCAN", "program": "dft", "energy_above_hull_meV_per_atom": 36, "magnetic_order": "none"}, "notes_on_the_results": {"notes": ["The remaining notes are on the crystal's structure and ground state.", "In a separate calculation of its elastic constants at 0 K, a strain lowered the structure's energy, so it came out mechanically unstable. These values are for it undistorted."]}, "run_times": {"this_property": ["r²SCAN DFPT Raman tensors and χ⁽²⁾ with their ground state (12 atoms, 4×4×4 k-mesh, further k-points of its own for the field's response): 1.8 min on 16 vCPUs (Intel Xeon)."]}}